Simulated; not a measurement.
{"formula": "MgMnAsO6", "space_group": "P-31c", "property": "lattice thermal conductivity", "of": {"temperature_K": 300}, "method": {"name": "the phonons' Boltzmann equation with three-phonon, four-phonon and isotope scattering but none by electrons or spins, and wave-like tunnelling between branches, on forces from r²SCAN+U", "program": "The DFT code, phono3py 4.13 and FourPhonon 1.3, with our own scripts for the force constants", "known_error": "In our test on six metals, against the lattice's part in published calculations that have the electrons' scattering, three came within 15% and three were about 2 to 4 times too high, and four carbides and nitrides that we checked for their high values were 4 to 9 times too high."}, "notes": ["The crystal is taken as perfectly ordered, and any mixing of its elements on one kind of site, as in a solid solution, would usually lower the conductivity, and greatly if their masses differ widely.", "The conductivity is a mean over directions, for the perfect lattice as it is at 0 K, whether or not that survives to this temperature.", "The force constants were fitted to the forces in 78 randomly displaced supercells, without the long-range forces of Born charges, which need a gap.", "The forces are those of the ferromagnetic state that was calculated, at 0 K. Heat that the spins carry is left out, and so is their scattering of phonons. That scattering would lower the lattice's part, above all where the spins are disordered.", "The strongest bonds set the cubic forces' share, which says little of a loosely held atom.", "The carriers' medians are weighted by the heat that each mode carries, and that of the free path needn't be the product of the other two. These medians follow whichever modes still carry the heat, so more scattering can raise them.", "The carriers' speed along a direction is only its part that way, and the figures that name no direction are of the mean.", "Branches are counted from the lowest at each wavevector.", "The phonons' mesh has 405 wavevectors, and a listed mode's share of the heat is that of all its equivalent wavevectors together. The modes nearest Γ also stand for the longer waves that the mesh misses, so their shares, and those of the lowest frequencies, depend on the mesh.", "Tunnelling between branches is in the conductivity, and is left out of the shares of the heat and of the medians.", "The heat capacity and the diffusivity too are the vibrations' alone.", "The supercells' electrons are smeared by 0.2 eV, which weakens any anomaly that comes from the Fermi surface.", "Wavevectors q are in the reciprocal axes of the conventional cell.", "The remaining notes are on the crystal's structure and ground state.", "r²SCAN+U can choose the wrong magnetic order, or give one to a crystal that really has none."], "caution": "Some of these results are doubtful; see the notes after them.", "structure": {"cell": {"a": 4.84, "c": 8.797}, "sites": [["Mg", "2b", 0, 0, 0], ["Mn", "2c", "1/3", "2/3", 0.25], ["As", "2d", "2/3", "1/3", 0.25], ["O", "12i", 0.0092, 0.3625, 0.6361]], "relaxed_in": "r²SCAN+U (U = 1.7 eV on Mn)", "starting_structure": "a calculated one from the Alexandria database"}, "values": {"conductivity_W_per_m_K": 8.2, "conductivity_by_axis_W_per_m_K": {"a": 10, "b": 10, "c": 4.7}, "isotopically_pure_conductivity_W_per_m_K": 8.3, "conductivity_in_100_nm_grains_W_per_m_K": 5.9, "conductivity_by_axis_within_one_100_nm_grain_W_per_m_K": {"a": 7.2, "b": 7.2, "c": 3.3}, "frequency_below_which_heat_is_carried_in_100_nm_grains_cm-1": {"50%": 122, "90%": 212}, "percent_of_heat_by_the_lowest_three_branches_in_100_nm_grains": 48, "lattice_thermal_diffusivity_mm2_per_s": 2.7, "isochoric_heat_capacity_MJ_per_m3_K": 3.0, "heat_carriers": {"median_free_path_nm": 24, "median_speed_km_per_s": 3.7, "median_lifetime_ps": 5.8, "percent_of_heat_capacity_that_carries_half_the_heat": 1.2}, "heat_carriers_along_the_best_direction": {"median_speed_km_per_s": 3.3, "median_lifetime_ps": 5.4, "percent_of_heat_capacity_that_carries_half_the_heat": 0.73}, "heat_carriers_along_the_worst_direction": {"median_speed_km_per_s": 2.4, "median_lifetime_ps": 8.0, "percent_of_heat_capacity_that_carries_half_the_heat": 0.43}, "frequency_below_which_heat_is_carried_cm-1": {"50%": 100, "90%": 197}, "percent_of_heat_by_frequency_cm-1": {"0 to 50": 16, "50 to 100": 34, "100 to 150": 26, "150 to 200": 15, "200 to 250": 4, "250 to 300": 1, "over 300": 4}, "percent_of_heat_by_branch": {"1": 14, "2": 22, "3": 21, "4": 7, "5": 14, "6": 9, "7 to 54": 12}, "modes_that_carry_the_most_heat": [{"branch": 3, "at": "q = (1/9, 0, 0)", "equivalent_wavevectors": 6, "frequency_cm-1": 73, "speed_km_per_s": 8.0, "lifetime_ps": 20, "percent_of_heat": 10.0}, {"branch": 2, "at": "q = (1/9, 0, 0)", "equivalent_wavevectors": 6, "frequency_cm-1": 40, "speed_km_per_s": 4.4, "lifetime_ps": 31, "percent_of_heat": 5.0}, {"branch": 3, "at": "q = (1/9, 0, 1/5)", "equivalent_wavevectors": 12, "frequency_cm-1": 82, "speed_km_per_s": 6.9, "lifetime_ps": 7.7, "percent_of_heat": 4.9}, {"branch": 1, "at": "q = (1/9, 0, 1/5)", "equivalent_wavevectors": 12, "frequency_cm-1": 46, "speed_km_per_s": 3.7, "lifetime_ps": 21, "percent_of_heat": 3.9}, {"branch": 2, "at": "q = (1/9, 0, 1/5)", "equivalent_wavevectors": 12, "frequency_cm-1": 48, "speed_km_per_s": 4.1, "lifetime_ps": 13, "percent_of_heat": 3.0}, {"branch": 3, "at": "q = (0, 0, 1/5)", "equivalent_wavevectors": 2, "frequency_cm-1": 46, "speed_km_per_s": 5.9, "lifetime_ps": 34, "percent_of_heat": 2.9}, {"branch": 5, "at": "q = (1/9, 1/9, 1/5)", "equivalent_wavevectors": 6, "frequency_cm-1": 127, "speed_km_per_s": 6.6, "lifetime_ps": 8.6, "percent_of_heat": 2.0}, {"branch": 4, "at": "q = (1/9, 1/9, 0)", "equivalent_wavevectors": 6, "frequency_cm-1": 122, "speed_km_per_s": 7.0, "lifetime_ps": 7.0, "percent_of_heat": 2.0}], "heat_capacity_weighted_anharmonic_linewidth_percent_of_frequency": 1.7, "cubic_forces_at_classical_thermal_displacements_percent_of_harmonic": 16, "four_phonon_percent_of_heat_carrying_phonons_scattering": 2, "tunnelling_percent_of_conductivity": 4}, "ground_state": {"method": "r²SCAN+U", "program": "dft", "energy_above_hull_meV_per_atom": 100, "magnetic_order": "ferromagnetic"}, "notes_on_the_results": {"notes": ["In r²SCAN+U the crystal has no gap, or one of under 0.1 eV. Heat that electrons carry, which is most of a good metal's, is left out, and so is their scattering of phonons. In our test, InAs, InSb and black phosphorus, whose calculated gaps are under 0.1 eV, came within 13% of their measured conductivities. Cu, TiC and θ-TaN came within 15% of the lattice's part in published calculations that have that scattering, but W was 4 times as high. Al was about 2 to 3.5 times as high as published even without it. TiN, HfN, TaC and NbC, which were checked for their high values, were 4 to 9 times as high as published lattice parts.", "The conductivity would be 2% higher without four-phonon scattering, and unchanged in the relaxation-time approximation.", "Our own correction for the longest sound waves, which phono3py's mesh samples poorly, gives 13% of the conductivity.", "The grains' walls are taken to scatter every phonon. The conductivity in grains includes 0.33 W/(m K) of tunnelling, which was calculated again with the walls' scattering added to the modes' widths. The values by axis within one grain include tunnelling.", "Tunnelling isn't calculated again for the mean values without four-phonon scattering and with one isotope of each element, but is held at 0.33 W/(m K).", "By the fitted force constants, the lowest optical mode at Γ is 90 cm⁻¹, moving the atoms mostly perpendicular to c, with 42% of its kinetic energy on As, 33% on O and 25% on Mn; and the lowest mode of the waves that double the cell, at A, is 62 cm⁻¹, moving the atoms mostly perpendicular to c, with 36% of its kinetic energy on As, 36% on O and 23% on Mn. A mode can be low because its atoms are heavy, so these shares needn't show which atom is held most loosely.", "A separate calculation of its harmonic spectrum, by frozen waves, found no imaginary mode at its own wavevectors.", "The remaining notes are on the crystal's structure and ground state.", "The crystal comes out as a metal with its U, which suits insulators: a U favours moments, and an order of charges or orbitals that would open a gap can be missed."]}, "run_times": {"this_property": ["Drawing of randomly displaced supercells: 3 s on 4 vCPUs (AMD EPYC).", "r²SCAN+U single point, 82 runs (spin-polarised): from 29 s (54 atoms, 3×3×3 k-mesh) to 3.2 min (90 atoms, 48 k-points) on 16 vCPUs, summing to 1.7 h.", "phono3py and FourPhonon, phonon Boltzmann transport with three-phonon scattering and randomly sampled four-phonon processes, after a fit of force constants to given forces (18 atoms, 405 three-phonon q-points): 4.7 min on 16 vCPUs (AMD EPYC).", "Together these used 29 vCPU-hours."]}}